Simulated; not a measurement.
{"formula": "La3Sn7", "space_group": "Cmmm", "property": "surface energy and work function", "of": {"face": "(1 5 1)", "termination": "LaSn, with 2 Sn at 0.12 Å, LaSn at 0.22 Å and 2 Sn at 0.31 Å beneath it as cut"}, "method": {"name": "r²SCAN on a slab", "program": "dft", "known_error": "In our r²SCAN tests, work functions were 0.2 eV too low on average and up to 0.7 (37 faces of 16 crystals), and five elements' mean surface energies within 21% of measurement; compounds' are untested."}, "notes": ["The surface stress is rough: in our test on one face of a metal, it went from 0.8 to 1.9 N/m with the mesh and the thickness.", "The cut breaks 15.5 La–Sn (3.28 to 3.62 Å) and 8.7 Sn–Sn (2.99 to 3.42 Å) bonds per nm², for the two new faces together.", "The slab is bare and stoichiometric. A learned potential (PET-OMat) chose its cut and starting positions, from which r²SCAN relaxed it. A reconstruction may have been missed, and no other thickness was tried.", "The values leave out spin–orbit coupling."], "structure": {"cell": {"a": 4.582, "b": 26.847, "c": 4.692}, "sites": [["La", "2a", 0, 0, 0], ["La", "4i", 0, 0.183, 0], ["Sn", "2c", 0.5, 0, 0.5], ["Sn", "4i", 0, 0.4072, 0], ["Sn", "4j", 0, 0.0939, 0.5], ["Sn", "4j", 0, 0.2858, 0.5]], "relaxed_in": "r²SCAN", "starting_structure": "a measured one from the Crystallography Open Database", "slab": {"atoms": 40, "thickness_A": 11.2, "surface_cell": {"a": 6.56, "b": 15.79, "gamma": 84.8}}}, "values": {"surface_energy_J_per_m2": 0.65, "work_function_eV": 3.49, "tensile_surface_stress_averaged_over_directions_N_per_m": 0.4, "outer_atoms_move_out_from_slab_middle_A": {"Sn": -0.34, "La": -0.21}}, "ground_state": {"method": "r²SCAN", "program": "dft", "energy_above_hull_meV_per_atom": 1, "magnetic_order": "none"}, "run_times": {"this_property": ["The learned potential PET-OMat, first guess at the structure, which DFT may not use (10 atoms): 10 s on 4 vCPUs (AMD EPYC).", "The learned potential PET-OMat, screening and relaxations of candidate slabs, 3 runs (at most 112 atoms): from 23 s (1 face) to 3.4 min (14 faces) on 16 vCPUs (Intel Xeon), summing to 4.2 min.", "r²SCAN relaxation in a fixed cell, 4 runs (cell with vacuum): from 17 s (10 atoms, 64 k-points, 5 steps) to 2.3 min (30 atoms, 24 k-points, 7 steps) on 16 vCPUs (AMD EPYC), summing to 5.3 min.", "r²SCAN single point, 6 runs: from 21 s (10 atoms, 720 k-points) to 1.8 min (30 atoms, 48 k-points, cell with vacuum) on 16 vCPUs (AMD EPYC), summing to 5.5 min.", "r²SCAN single point (10 atoms, 144 k-points, cell with vacuum): 44 s on 4 vCPUs (AMD EPYC).", "Together these used 4.0 vCPU-hours.", "These runs were for 4 cuts of its faces together."]}}